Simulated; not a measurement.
{"formula": "AgCuO2", "space_group": "P2/m", "property": "relaxed structure and formation energy", "method": {"name": "r²SCAN", "program": "dft", "known_error": "On oxides and halides in our tests, it missed measured formation enthalpies by 0.07 eV per atom and volumes by 1% on average. Its competing phases and elements may have used any of our builds. Put on one zero, their energies agreed within 0.13 meV per atom in nine of ten, but about one magnetic run in fifty ended in another state."}, "notes": ["The hull is built from a list of measured and predicted phases of these elements, in the same method. Most of those were relaxed by a learned potential and then loosely by DFT, which in a few left the potential's cell as it was.", "In our tests the cohesive energies of 22 transition metals missed by 0.4 eV per atom on average, and a compound carries its elements' errors in proportion.", "The states at the Fermi level are averaged over about 0.1 eV.", "A label such as Ag1 counts that element's sites, in the structure's order.", "The formation energy is relative to fcc Ag, fcc Cu and O₂ molecules.", "r²SCAN binds monovalent Cu in oxides too weakly against divalent Cu and the metal, by about 0.1 eV for each Cu atom in our test against measurement. So it makes Cu₂O unstable against CuO and Cu, though the real one is stable."], "caution": "Some of these results are doubtful; see the notes after them.", "values": {"formation_energy_eV_per_atom": -0.465, "energy_above_hull_meV_per_atom": 46, "cohesive_energy_eV_per_atom": 3.58, "band_gap_eV": 0.0, "states_at_fermi_level_per_eV_per_atom": 0.23, "unenhanced_sommerfeld_coefficient_mJ_per_K2_per_mol_of_atoms": 0.54, "density_g_per_cm3": 6.97, "volume_Å3_per_atom": 12.12, "magnetic_order": "none", "dimensions_of_bonding": 3, "is_polar": false, "nearest_neighbours_Å": {"Cu–O": 1.85, "Ag–O": 2.18}, "neighbours": {"Ag1": "6 O (2 at 2.26 and 4 at 2.54 Å, the nearest two 180° apart) and 2 Ag at 2.77 Å", "Ag2": "6 O (2 at 2.18 and 4 at 2.71 Å, the nearest two 180° apart), 2 Ag at 2.77 Å and 2 Cu at 3.03 Å", "Cu1": "4 O at 1.85 Å, 2 Cu at 2.77 Å and 2 Ag at 3.03 Å [CuO₄ square, angles 83 to 97°]", "Cu2": "4 O at 1.85 Å [CuO₄ square, angles 83 to 97°]", "O1": "2 Cu at 1.85 Å (97° apart) and 2 Ag at 2.18 and 2.26 Å", "O2": "2 Cu at 1.85 Å (97° apart) and 4 Ag (2 at 2.54 and 2 at 2.71 Å)"}, "lowest_mixture_of_other_formulas": [{"formula": "AgO", "space_group": "P2_1/c", "share_of_atoms": 0.5, "formation_energy_eV_per_atom": -0.156, "structure_is_from": "the Materials Project"}, {"formula": "CuO", "space_group": "C2/c", "share_of_atoms": 0.5, "formation_energy_eV_per_atom": -0.771, "structure_is_from": "the Materials Project"}], "energy_above_that_mixture_meV_per_atom": -2}, "measured": ["Measured on CuAgO2 (R-3m): volume 12.39 Å³/atom (diffraction)."], "structure": {"cell": {"a": 6.067, "b": 2.77, "c": 6.572, "beta": 118.61}, "sites": [["Ag", "1a", 0, 0, 0], ["Ag", "1g", 0.5, 0, 0.5], ["Cu", "1c", 0, 0, 0.5], ["Cu", "1e", 0.5, 0.5, 0], ["O", "2m", 0.4201, 0, 0.1388], ["O", "2n", -0.0651, 0.5, 0.6507]], "relaxed_in": "r²SCAN", "before_relaxation": {"source": "a calculated one from the Alexandria database", "space_group": "P2/m", "cell": {"a": 6.101, "b": 2.836, "c": 6.309, "beta": 110.63}, "sites": [["Ag", "1a", 0, 0, 0], ["Ag", "1g", 0.5, 0, 0.5], ["Cu", "1c", 0, 0, 0.5], ["Cu", "1e", 0.5, 0.5, 0], ["O", "2m", 0.3944, 0, 0.1411], ["O", "2n", 0.0761, 0.5, 0.7077]]}}, "notes_on_the_results": {"notes": ["DFT reaches this structure both by itself and after a learned potential has taken the relaxation's first steps. No distortion of lower symmetry was looked for, except any that an order of spins or orbitals brings, so the crystal may be unstable against one.", "The crystal's relaxation moved far from the starting structure.", "Through its 6 O, each Ag shares faces with 2 Ag, edges with 2 Ag and 2 Cu, and corners with 4 Ag (Ag–O–Ag 108°) and 8 Cu. Through its 4 O, Cu1 shares edges with 4 Ag and 2 Cu, and corners with 8 Ag. Through its 4 O, Cu2 shares edges with 2 Cu, and corners with 8 Ag.", "The crystal lies 46 meV per atom above another structure of this formula, in space group P6_3/mmc. That structure has a formation energy of −0.511 eV per atom and 11.7 Å³ per atom, and is listed with 8 atoms in its primitive cell. On its own mesh of k-points, that structure's gap is 0.3 eV in r²SCAN (a full calculation may find another magnetic order, and a gap that differs by about 1 eV). The Materials Project or the COD lists a sample in that space group.", "Another structure of this formula, a measured one (COD 1509290) in space group C2/m, lies 18 meV per atom below the crystal.", "No lower state came from starting with parallel or opposed spins.", "It has no gap, as the valence and conduction bands overlap, by at least 0.30 eV.", "By the formula's charges, there are holes on its Cu, its Ag or its anions, which r²SCAN may spread too far. So the real crystal may have moments or a gap, as most other salts with such holes do in our calculations."]}, "run_times": {"relaxation_and_ground_state": ["The learned potential PET-MAD, first guess at the structure, which DFT may not use (8 atoms): 12 s on 4 vCPUs (Intel Xeon).", "r²SCAN single point, 15 runs (8 atoms): from 6 s (192 k-points, light settings) to 14 s (192 k-points, spin-polarised, light settings) on 4 vCPUs (Intel Xeon), summing to 2.9 min.", "r²SCAN single point, 5 runs: from 9 s (16 atoms, 120 k-points, spin-polarised, light settings) to 14 s (16 atoms, 96 k-points, spin-polarised, light settings) on 16 vCPUs (Intel Xeon), summing to 60 s.", "r²SCAN relaxation, 3 runs (8 atoms): from 11 s (384 k-points, 5 steps) to 22 s (144 k-points, spin-polarised, 11 steps) on 16 vCPUs (Intel Xeon), summing to 54 s.", "r²SCAN relaxation (8 atoms, 150 k-points, 2 steps): 8 s on 4 vCPUs (Intel Xeon).", "r²SCAN single point with band energies, 3 runs (8 atoms, 420 k-points): from 13 s (bands at 582 k-points) to 18 s (bands at 1,063 k-points) on 16 vCPUs (Intel Xeon), summing to 48 s.", "r²SCAN single point with band energies (8 atoms, 420 k-points, bands at 13 k-points): 16 s on 4 vCPUs (Intel Xeon).", "Together these used 57 vCPU-minutes."]}}